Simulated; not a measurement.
{"formula": "YSc3(BO3)4", "space_group": "R32", "property": "band gap under pressure", "method": {"name": "r²SCAN, from cells of slightly less and more volume with the shape and atoms relaxed, at 0 K", "program": "dft", "known_error": "In our tests of r²SCAN on nine mostly stiff crystals without moments, the gap's dE/d ln V was on average 1.0 eV from the measured one and its dE/dP 7 meV per GPa, though a soft crystal's error per GPa can be many times that."}, "notes": ["The remaining notes are on the crystal's structure and ground state.", "The gap in r²SCAN is typically 20 to 30% too narrow, by our tests."], "structure": {"cell": {"a": 9.745, "c": 7.873}, "sites": [["Y", "3a", 0, 0, 0], ["Sc", "9d", 0.5451, 0, 0], ["B", "3b", 0, 0, 0.5], ["B", "9e", 0.4544, 0, 0.5], ["O", "9e", 0.5948, 0, 0.5], ["O", "9e", 0.8593, 0, 0.5], ["O", "18f", 0.0166, 0.2054, 0.1755]], "relaxed_in": "r²SCAN", "starting_structure": "a calculated one from the Alexandria database"}, "values": {"gap_slope_with_pressure_meV_per_GPa": 27.0, "gap_slope_with_log_volume_eV": -4.3, "least_direct_gap_slope_with_log_volume_eV": -5.4, "hydrostatic_bulk_modulus_GPa": 159}, "ground_state": {"method": "r²SCAN", "program": "dft", "energy_above_hull_meV_per_atom": 18, "band_gap_eV": 5.13, "magnetic_order": "none"}, "notes_on_the_results": {"notes": ["With 2% less and more volume (steps of 0.02 in ln V), and the shape and atoms relaxed, the pressure changes by +3.31 and −3.05 GPa, which is a bulk modulus of 159 GPa. Each 1% of volume changes a by 0.21% and c by 0.58%.", "The r²SCAN gap changes by +83 meV when squeezed and by −89 meV when stretched, so dE/d ln V is −4.30 eV and dE/dP is 27.0 meV per GPa.", "The least direct gap changes by +106 meV when squeezed and by −110 meV when stretched, so its dE/d ln V is −5.40 eV and its dE/dP is 33.9 meV per GPa."]}, "run_times": {"this_property": ["r²SCAN relaxation in a fixed cell, 5 runs (20 atoms, 176 k-points): from 8 s (1 step) to 16 s (5 steps) on 16 vCPUs (AMD EPYC), summing to 58 s.", "r²SCAN single point with band energies, 3 runs (20 atoms, 54 k-points, bands at 34 k-points): 19 to 21 s each on 4 vCPUs (AMD EPYC), summing to 59 s.", "Together these used 19 vCPU-minutes."]}}